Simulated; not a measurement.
{"formula": "In5P3S3", "space_group": "Pmm2", "property": "lattice thermal conductivity", "of": {"temperature_K": 600}, "method": {"name": "the phonons' Boltzmann equation with three-phonon, four-phonon and isotope scattering, and wave-like tunnelling between branches, on forces from r²SCAN+rVV10", "program": "The DFT code, phono3py 4.13 and FourPhonon 1.3, with our own scripts for the force constants", "known_error": "In our test of r²SCAN near 300 K on 44 crystals that are bonded in three dimensions, it lay typically 13% above single crystals' measured values and 50% above polycrystals', and one in ten was off by a factor of 2."}, "notes": ["The crystal is taken as perfectly ordered, and any mixing of its elements on one kind of site, as in a solid solution, would usually lower the conductivity, and greatly if their masses differ widely.", "The conductivity is a mean over directions, for the perfect lattice as it is at 0 K, whether or not that survives to this temperature.", "The force constants were fitted to the forces in 128 randomly displaced supercells, with Born charges found by perturbation theory with r²SCAN.", "The strongest bonds set the cubic forces' share, which says little of a loosely held atom.", "The carriers' medians are weighted by the heat that each mode carries, and that of the free path needn't be the product of the other two. These medians follow whichever modes still carry the heat, so more scattering can raise them.", "Branches are counted from the lowest at each wavevector.", "The phonons' mesh has 825 wavevectors, and a listed mode's share of the heat is that of all its equivalent wavevectors together. The modes nearest Γ also stand for the longer waves that the mesh misses, so their shares, and those of the lowest frequencies, depend on the mesh. The four-phonon rates are sampled at random, so the lifetime and share of a mode that is scattered mostly that way can be far off.", "Tunnelling between branches is in the conductivity, and is left out of the shares of the heat and of the medians.", "An element's sites are numbered in the order in which the structure lists them.", "Wavevectors q are in the reciprocal axes of the conventional cell.", "The remaining notes are on the crystal's structure and ground state.", "The gap in r²SCAN+rVV10 is typically 20 to 30% too narrow, by our tests."], "caution": "Some of these results are doubtful; see the notes after them.", "values": {"conductivity_W_per_m_K": 2.4, "conductivity_by_axis_W_per_m_K": null, "isotopically_pure_conductivity_W_per_m_K": 2.4, "conductivity_in_100_nm_grains_W_per_m_K": 1.7, "frequency_below_which_heat_is_carried_in_100_nm_grains_cm-1": {"50%": 50, "90%": 126}, "percent_of_heat_by_the_lowest_three_branches_in_100_nm_grains": 54, "lattice_thermal_diffusivity_mm2_per_s": 1.6, "isochoric_heat_capacity_MJ_per_m3_K": 1.54, "heat_carriers": {"median_free_path_nm": 27, "median_speed_km_per_s": 1.8, "median_lifetime_ps": 14, "percent_of_heat_capacity_that_carries_half_the_heat": 1.3}, "frequency_below_which_heat_is_carried_cm-1": {"50%": 38, "90%": 98}, "percent_of_heat_by_frequency_cm-1": {"0 to 20": 18, "20 to 40": 34, "40 to 60": 19, "60 to 80": 12, "80 to 100": 6, "100 to 120": 2, "120 to 140": 3, "140 to 160": 3, "over 160": 2}, "percent_of_heat_by_branch": {"1": 26, "2": 23, "3": 17, "4": 5, "5": 3, "6": 2, "7 to 33": 25}, "modes_that_carry_the_most_heat": [{"branch": 3, "at": "q = (0, 1/5, 0)", "equivalent_wavevectors": 2, "frequency_cm-1": 23, "speed_km_per_s": 3.9, "lifetime_ps": 72, "percent_of_heat": 3.2}, {"branch": 3, "at": "q = (1/15, 0, 0)", "equivalent_wavevectors": 2, "frequency_cm-1": 25, "speed_km_per_s": 4.3, "lifetime_ps": 47, "percent_of_heat": 2.5}, {"branch": 3, "at": "q = (0, 0, 1/11)", "equivalent_wavevectors": 2, "frequency_cm-1": 19, "speed_km_per_s": 3.5, "lifetime_ps": 66, "percent_of_heat": 2.2}, {"branch": 2, "at": "q = (0, 0, 1/11)", "equivalent_wavevectors": 2, "frequency_cm-1": 14, "speed_km_per_s": 2.5, "lifetime_ps": 120, "percent_of_heat": 2.0}, {"branch": 2, "at": "q = (0, 1/5, 1/11)", "equivalent_wavevectors": 4, "frequency_cm-1": 15, "speed_km_per_s": 2.0, "lifetime_ps": 94, "percent_of_heat": 1.9}, {"branch": 2, "at": "q = (1/15, 1/5, 1/11)", "equivalent_wavevectors": 8, "frequency_cm-1": 25, "speed_km_per_s": 2.5, "lifetime_ps": 32, "percent_of_heat": 1.7}, {"branch": 1, "at": "q = (1/15, 1/5, 0)", "equivalent_wavevectors": 4, "frequency_cm-1": 15, "speed_km_per_s": 2.2, "lifetime_ps": 70, "percent_of_heat": 1.7}, {"branch": 3, "at": "q = (1/15, 1/5, 0)", "equivalent_wavevectors": 4, "frequency_cm-1": 27, "speed_km_per_s": 3.5, "lifetime_ps": 27, "percent_of_heat": 1.7}], "heat_capacity_weighted_anharmonic_linewidth_percent_of_frequency": 3.5, "that_linewidth_without_four_phonon_scattering_percent": 1.4, "cubic_forces_at_classical_thermal_displacements_percent_of_harmonic": 26, "four_phonon_percent_of_heat_carrying_phonons_scattering": 38, "tunnelling_percent_of_conductivity": 6}, "structure": {"cell": {"a": 4.084, "b": 12.206, "c": 5.789}, "sites": [["In", "1a", 0, 0, 0], ["In", "2g", 0, 0.3456, 0.0117], ["In", "2h", 0.5, 0.1722, 0.5046], ["P", "1c", 0.5, 0, 0.2577], ["P", "2g", 0, 0.174, 0.761], ["S", "1b", 0, 0.5, 0.7552], ["S", "2h", 0.5, 0.3451, 0.2736]], "relaxed_in": "r²SCAN+rVV10", "starting_structure": "a calculated one, made by putting other elements into a structure from the Materials Project or the Crystallography Open Database and relaxing it with the learned potential PET-OMat"}, "ground_state": {"method": "r²SCAN+rVV10", "program": "dft", "energy_above_hull_meV_per_atom": 42, "magnetic_order": "none"}, "notes_on_the_results": {"notes": ["The values by direction aren't settled, since the mesh of phonons is too coarse for them.", "The conductivity would be 110% higher without four-phonon scattering, and unchanged in the relaxation-time approximation. The rise without four-phonon scattering is more than those collisions' share suggests, partly since it rests on modes with little other scattering, which are sampled coarsely.", "Our own correction for the longest sound waves, which phono3py's mesh samples poorly, gives 11% of the conductivity.", "The grains' walls are taken to scatter every phonon. The conductivity in grains includes 0.14 W/(m K) of tunnelling, which was calculated again with the walls' scattering added to the modes' widths.", "Tunnelling isn't calculated again for the mean values without four-phonon scattering and with one isotope of each element, but is held at 0.14 W/(m K).", "By the fitted force constants, the lowest optical mode at Γ is 35 cm⁻¹, moving the atoms mostly along a, with 81% of its kinetic energy on In (56% on In2 and 25% on In3) and 12% on S (12% on S2); and the lowest mode of the waves that double the cell, at q = (0, 1/2, 0), is 11 cm⁻¹, moving the atoms mostly along a, with 79% of its kinetic energy on In (33% on In3 and 29% on In2) and 14% on P. Under 40 cm⁻¹ the fit can be off by tens of cm⁻¹, and can hide a weak instability. A mode can be low because its atoms are heavy, so these shares needn't show which atom is held most loosely.", "In its harmonic spectrum, by frozen waves, a mode at Γ or on the zone's boundary is too soft, beside the calculation's noise, to be sure of its frequency or that it's real."]}, "run_times": {"this_property": ["Drawing of randomly displaced supercells: 2 s on 4 vCPUs (AMD EPYC).", "r²SCAN+rVV10 single point, 109 runs: from 9 s (33 atoms, 8 k-points) to 2.6 min (44 atoms, 2×2×2 k-mesh) on 4 vCPUs, summing to 73 min.", "r²SCAN+rVV10 single point, 5 runs (55 atoms): from 3 s to 4 s (both of those: 2×2×2 k-mesh) on one H100 GPU, summing to 17 s.", "r²SCAN+rVV10 single point, 18 runs: from 6 s (44 atoms, 4 k-points) to 26 s (44 atoms, 12 k-points) on 16 vCPUs, summing to 3.6 min.", "r²SCAN DFPT permittivity and Born charges with their ground state (11 atoms, 80 k-points, 352-point k-mesh for the density and further k-points of its own for the field's response): 47 s on 16 vCPUs (AMD EPYC 9R45).", "phono3py and FourPhonon, phonon Boltzmann transport with three-phonon scattering and randomly sampled four-phonon processes, after a fit of force constants to given forces (11 atoms, 825 three-phonon q-points): 2.9 min on 16 vCPUs (AMD EPYC).", "Together these used 6.8 vCPU-hours and 17 s of an H100."]}}